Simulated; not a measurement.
{"formula": "Ni5Sn", "space_group": "C2/m", "property": "magnetic moments under pressure", "method": {"name": "r²SCAN, from cells of slightly less and more volume with the shape and atoms relaxed, at 0 K", "program": "dft", "known_error": "In our tests of r²SCAN on three strongly magnetic metals, the net moment's fall with pressure was within 12% of the measured one in two of them, but three times too small in YFe₂, and in 29 crystals whose d ln m/d ln V was 1 or more, another meta-GGA found no magnetic order in half, and typically differed by a factor of two in the rest."}, "notes": ["The values leave out spin–orbit coupling."], "caution": "The crystal's structure or ground state is in some doubt; see the notes after the results.", "structure": {"cell": {"a": 7.985, "b": 3.63, "c": 5.163, "beta": 107.4}, "sites": [["Ni", "2a", 0, 0, 0], ["Ni", "4i", 0.3273, 0, 0.1513], ["Ni", "4i", 0.3355, 0, 0.6839], ["Sn", "2c", 0, 0, 0.5]], "relaxed_in": "r²SCAN", "starting_structure": "a calculated one from the Open Quantum Materials Database"}, "values": {"log_moment_slope_with_log_volume": 2.69, "hydrostatic_bulk_modulus_GPa": 188}, "ground_state": {"method": "r²SCAN", "program": "dft", "energy_above_hull_meV_per_atom": 56, "magnetic_order": "ferromagnetic", "kind_of_order_is_decided_in_this_method": false}, "notes_on_the_results": {"notes": ["With 2% less and more volume (steps of 0.02 in ln V), and the shape and atoms relaxed, in the same magnetic order, the pressure changes by +3.96 and −3.57 GPa, which is a bulk modulus of 188 GPa. Each 1% of volume changes a by 0.32%, b by 0.32% and c by 0.36%, and the angles too.", "The integral of the spin density's size, which is 0.37 μB per atom, changes by −5.14% when squeezed and by +5.62% when stretched, so d ln m/d ln V is 2.69. The net moment changes by −0.081 and +0.090 μB per formula unit.", "The remaining notes are on the crystal's structure and ground state.", "The magnetic order is undecided, since the lowest states are too close to rank with confidence. DFT often gives a metal weak moments that the real one lacks, so this one's may not be real."]}, "run_times": {"this_property": ["r²SCAN relaxation in a fixed cell, 9 runs (6 atoms, 1,280 k-points, spin-polarised): from 13 s (2 steps) to 58 s (3 steps) on 16 vCPUs, summing to 4.9 min."]}}